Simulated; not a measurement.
{"formula": "ScF3", "space_group": "R-3c", "property": "phonon spectrum", "method": {"name": "harmonic phonons by finite displacements in r²SCAN", "program": "The DFT code for the forces and phonopy 4.13 for the interpolation, with our own scripts for the force constants and sums", "known_error": "In our tests of r²SCAN on insulators without moments, the highest optical frequency at Γ, without any longitudinal shift, was typically 1.3% from the measured one (91 crystals) and the entropy at 298 K 1.2% (62), with nine in ten within about 6 and 4%, but one soft polar mode was 30% too low."}, "notes": ["The force constants are from frozen waves at 13 distinct wavevectors, on a superlattice that is at least 22 Å across.", "The LO–TO splitting is from Born charges and ε∞ found by perturbation theory with r²SCAN.", "The optical frequencies at Γ are without the shift of the longitudinal modes.", "The sums over the modes are given whether or not the crystal survives to each temperature, and leave out anharmonicity and thermal expansion.", "An instability between the calculated wavevectors could be missed, as could a weak one to a uniform strain.", "The Debye temperature is that of a Debye spectrum with the same mean frequency, and can lie far from the usual one, which rests on the sound waves.", "The dispersion's lines are in the reciprocal axes of the conventional cell, and run from Γ up to the wave that doubles the primitive cell. A point with * is interpolated, which is least sure for the lowest branches, and can make a real mode imaginary. At ζ = 0 the longitudinal modes have their shift for that direction.", "Wavevectors q are in the reciprocal axes of the conventional cell.", "The remaining notes are on the crystal's structure and ground state.", "The gap of a halide in r²SCAN is typically 25 to 35% too narrow, by our tests."], "values": {"has_imaginary_modes": false, "highest_frequency_cm-1": 671, "optical_frequencies_at_gamma_cm-1": [46, 46, 91, 136, 136, 143, 197, 199, 199, 243, 250, 250, 395, 395, 397, 461, 461, 463, 464, 464, 637], "highest_longitudinal_frequency_at_gamma_cm-1": 671, "frequencies_at_zone_boundary_cm-1": {"q = (0, 1/2, 1)": [60, 61, 61, 111, 136, 148, 159, 163, 169, 176, 180, 184, 186, 186, 254, 417, 418, 459, 460, 462, 462, 462, 582, 613], "q = (1/2, 0, 1/2)": [85, 85, 100, 100, 117, 117, 183, 183, 196, 196, 208, 208, 291, 291, 297, 297, 331, 331, 470, 470, 471, 471, 652, 652], "q = (0, 0, 3/2)": [101, 101, 101, 101, 107, 107, 193, 193, 193, 193, 198, 198, 296, 296, 296, 296, 328, 328, 470, 470, 470, 470, 654, 654]}, "dispersion_cm-1": {"(ζ, 0, 0)": {"ζ = 0": [0, 0, 0, 46, 46, 91, 136, 136, 143, 197, 199, 243, 250, 250, 256, 395, 397, 397, 461, 461, 463, 464, 637, 668], "ζ = 3/8*": [56, 78, 88, 107, 117, 122, 140, 167, 176, 200, 217, 225, 235, 246, 288, 329, 374, 380, 466, 467, 469, 469, 640, 651], "ζ = 3/4": [71, 85, 94, 97, 110, 139, 153, 154, 185, 194, 197, 222, 228, 283, 299, 307, 334, 423, 462, 466, 470, 471, 635, 647], "ζ = 9/8*": [68, 81, 92, 103, 110, 128, 145, 165, 172, 207, 208, 219, 244, 245, 288, 329, 371, 382, 466, 468, 468, 469, 641, 653], "ζ = 3/2": [60, 61, 61, 111, 136, 148, 159, 163, 169, 176, 180, 184, 186, 186, 254, 417, 418, 459, 460, 462, 462, 462, 582, 613]}, "(ζ, ζ, 0)": {"ζ = 0": [0, 0, 0, 46, 46, 91, 136, 136, 143, 197, 199, 243, 250, 250, 256, 395, 397, 397, 461, 461, 463, 464, 637, 668], "ζ = 1/6*": [47, 56, 70, 80, 108, 129, 136, 150, 167, 190, 220, 232, 240, 253, 294, 339, 347, 410, 464, 466, 467, 469, 640, 658], "ζ = 1/4": [71, 79, 94, 104, 104, 138, 149, 160, 176, 197, 205, 220, 230, 283, 299, 303, 338, 424, 462, 466, 469, 471, 634, 645], "ζ = 1/3*": [79, 92, 102, 104, 128, 142, 152, 155, 166, 189, 204, 209, 217, 244, 247, 356, 378, 440, 460, 466, 467, 472, 618, 631], "ζ = 1/2": [60, 61, 61, 111, 136, 148, 159, 163, 169, 176, 180, 184, 186, 186, 254, 417, 418, 459, 460, 462, 462, 462, 582, 613]}, "(0, 0, ζ)": {"ζ = 0": [0, 0, 0, 46, 46, 91, 136, 136, 143, 199, 199, 243, 250, 250, 256, 395, 395, 397, 461, 461, 464, 464, 637, 671], "ζ = 3/8*": [30, 30, 41, 67, 67, 103, 139, 139, 140, 203, 203, 240, 248, 248, 262, 386, 386, 391, 463, 463, 466, 466, 639, 669], "ζ = 3/4": [59, 59, 68, 96, 96, 133, 134, 150, 150, 214, 214, 233, 246, 246, 277, 363, 363, 376, 467, 467, 468, 468, 643, 666], "ζ = 9/8*": [83, 83, 89, 107, 107, 122, 169, 170, 170, 211, 211, 219, 262, 262, 300, 332, 332, 355, 469, 469, 470, 470, 648, 661], "ζ = 3/2": [101, 101, 101, 101, 107, 107, 193, 193, 193, 193, 198, 198, 296, 296, 296, 296, 328, 328, 470, 470, 470, 470, 654, 654]}}, "density_of_states": {"bin_width_cm-1": 40, "percent_of_modes": [0, 6, 12, 12, 13, 11, 5, 3, 3, 4, 4, 17, 0, 0, 0, 5, 3]}, "mean_frequency_cm-1": 278, "mean_frequency_by_element_cm-1": {"Sc": 315, "F": 266}, "debye_temperature_of_the_mean_frequency_K": 534, "widest_gap_cm-1": 110, "branch_groups": [{"branches": 22, "range_cm-1": [0, 472], "kinetic_energy_percent": {"F": 74, "Sc": 26}}, {"branches": 2, "range_cm-1": [582, 671], "kinetic_energy_percent": {"F": 85, "Sc": 15}}], "zero_point_energy_meV_per_atom": 51.8, "vibrational_free_energy_meV_per_atom": {"50 K": 51, "100 K": 49, "200 K": 36, "298 K": 14, "600 K": -91, "1000 K": -288}, "vibrational_entropy_J_per_K_mol_atoms": {"50 K": 2.1, "100 K": 7.3, "200 K": 17.3, "298 K": 25.0, "600 K": 40.8, "1000 K": 53.1}, "isochoric_heat_capacity_J_per_K_mol_atoms": {"50 K": 4.6, "100 K": 10.8, "200 K": 17.7, "298 K": 20.9, "600 K": 23.8, "1000 K": 24.5}, "isochoric_specific_heat_at_298_K_J_per_g_K": 0.819, "mean_on_site_force_constant_N_per_m": {"Sc": 318, "F": 114}, "rms_displacement_along_one_axis_at_298_K_Å": {"Sc": 0.083, "F": 0.144}, "rms_displacement_along_one_axis_at_0_K_Å": {"Sc": 0.042, "F": 0.072}, "rms_displacement_by_axis_at_298_K_Å": {"Sc": {"c": 0.083, "perpendicular to c": 0.083}, "F": {"c": 0.148, "perpendicular to c": 0.142}}}, "measured": ["Measured on ScF3 (Pm-3m): heat capacity 83.7 J/(mol K) (298.15 K).", "Measured on ScF3 (Pm-3m): heat capacity 83.7 J/(mol K), or 20.9 J/(K·mol of atoms) (298.15 K).", "Measured on ScF3 (Pm-3m): highest zone-centre phonon 520 cm⁻¹ (powder, infrared absorption band).", "Measured on ScF3 (Pm-3m): standard entropy 21.5 cal/(mol K), or 22.5 J/(K·mol of atoms) (298 K).", "Measured on ScF3 (Pm-3m): standard entropy 92 J/(mol K), or 23 J/(K·mol of atoms) (298 K).", "Measured on ScF3 (Pm-3m): standard entropy 92 J/(mol K) (298 K)."], "structure": {"cell": {"a": 5.622, "c": 13.968}, "sites": [["Sc", "6b", 0, 0, 0], ["F", "18e", 0.4516, 0, 0.25]], "relaxed_in": "r²SCAN", "starting_structure": "a calculated one from the Materials Project"}, "ground_state": {"method": "r²SCAN", "program": "dft", "energy_above_hull_meV_per_atom": 0, "magnetic_order": "none"}, "notes_on_the_results": {"notes": ["The zone's boundary is listed only where a wave doubles the cell. The softest mode there has 100% of its kinetic energy on F. F moves furthest."]}, "run_times": {"this_property": ["r²SCAN single point, 83 runs: from 8 s (8 atoms, 4×4×4 k-mesh) to 57 s (32 atoms, 16 k-points) on 4 vCPUs (AMD EPYC), summing to 50 min.", "r²SCAN DFPT permittivity and Born charges with their ground state (8 atoms, 4×4×4 k-mesh, further k-points of its own for the field's response): 16 s on 4 vCPUs (AMD EPYC).", "phonopy, phonon spectrum and thermal properties from given force constants (8 atoms): 3 s on 4 vCPUs (AMD EPYC).", "phonopy, phonon density of states from given force constants (8 atoms): 2 s on 4 vCPUs (AMD EPYC).", "phonopy, phonon dispersion from given force constants (8 atoms): 2 s on 4 vCPUs (AMD EPYC).", "Together these used 3.4 vCPU-hours."]}}